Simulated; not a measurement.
{"formula": "RbLiRuCl6", "space_group": "P312", "property": "orbital make-up of the electronic states", "method": {"name": "r²SCAN+rVV10, with Löwdin's projections of the states", "program": "our DFT code", "known_error": "In our tests on 61 crystals, our DFT code and VASP agreed within 0.05 eV on a centre and 1 point on a share nine times in ten, but another choice of orbitals often changes a share by 10 to 60% of itself, and typically moves a centre by 0.1 eV, or by 0.3 for an early metal's d and 0.7 for a metal's p."}, "notes": ["Our DFT code projects the states on free atoms' orbitals, made orthogonal by Löwdin's method, and our own script averages over energy, so counts and shares are approximate.", "A shell's centre is the mean energy of the middle 80% of its filled states, over all its element's atoms, and its marks are the means around their 10% and 90% points. Its count includes its share of the bonds, so a formally empty shell has one too.", "Energies are from the valence-band top, and states are counted down to −12 eV, or −17 for Rb 4p and Cl 3p. A shell may have gaps between its marks, so its centre is a mean and needn't be a level. Weight in a distant band can pull a mark far out, and the centre too.", "The shares of the highest filled and the lowest empty state are means over any states that are degenerate with them. Those within 0.3 eV can differ, since a flatter band nearby can outweigh that state.", "The rest of the states lies in shells that aren't named, such as most elements' outer s, or in no orbital, as between the atoms. Most metals' empty p shells aren't projected on, so their neighbours' counts and shares take in part of that weight.", "These states are calculated without spin–orbit coupling, which would split Rb 4p.", "The remaining notes are on the crystal's structure and ground state.", "Without a U, the gap in r²SCAN+rVV10 of a compound with moments on an open d shell can be several times too narrow.", "r²SCAN+rVV10 can choose the wrong magnetic order, or give one to a crystal that really has none."], "caution": "The crystal's structure or ground state is in some doubt; see the notes after the results.", "structure": {"cell": {"a": 6.294, "c": 7.239}, "sites": [["Rb", "1a", 0, 0, 0], ["Li", "1d", "1/3", "2/3", 0.5], ["Ru", "1f", "2/3", "1/3", 0.5], ["Cl", "6l", 0.3763, 0.0202, 0.6871]], "relaxed_in": "r²SCAN+rVV10", "starting_structure": "a calculated one from the Alexandria database"}, "values": {"filled_shells": {"Rb 4p": {"electrons_per_atom": 6.0, "centre_eV": -9.84, "lower_mark_eV": -9.9, "upper_mark_eV": -9.8}, "Ru 4d": {"electrons_per_atom": 6.2, "centre_eV": -3.48, "lower_mark_eV": -5.1, "upper_mark_eV": -0.4}, "Cl 3p": {"electrons_per_atom": 5.5, "centre_eV": -2.74, "lower_mark_eV": -4.8, "upper_mark_eV": -1.4}}, "shares_within_0.3_eV_of_the_valence_band_top_percent": {"Ru 4d": 64, "Cl 3p": 34, "the rest": 2}, "shares_within_0.3_eV_of_the_conduction_band_bottom_percent": {"Ru 4d": 69, "Cl 3p": 29, "the rest": 2}, "shares_of_the_highest_filled_state_percent": {"Ru 4d": 61, "Cl 3p": 38, "the rest": 1}, "shares_of_the_lowest_empty_state_percent": {"Ru 4d": 71, "Cl 3p": 26, "the rest": 4}, "other_spins_edge_below_the_valence_band_top_eV": 0.59, "other_spins_edge_above_the_conduction_band_bottom_eV": 1.47, "top_and_bottom_have_opposite_spins": false}, "ground_state": {"method": "r²SCAN+rVV10", "program": "our DFT code", "energy_above_hull_meV_per_atom": 63, "magnetic_order": "ferromagnetic", "kind_of_order_is_decided_in_this_method": false}, "notes_on_the_results": {"notes": ["The highest energy at which Rb 4p holds most of the states is −9.74 eV, and the next band begins 4.45 eV above that.", "The remaining notes are on the crystal's structure and ground state.", "The magnetic order is undecided, since the lowest states are too close to rank with confidence.", "The ground state leaves out spin–orbit coupling, which is strong on Ru, and can change or remove the moments, and with them the order and any gap."]}, "run_times": {"this_property": ["Our DFT code, r²SCAN+rVV10 single point with density of states (9 atoms, 144 k-points, 800-point k-mesh for the density of states, spin-polarised): 73 s on 16 vCPUs (Intel Xeon)."]}}